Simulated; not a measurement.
{"formula": "KNa2NiO2", "space_group": "I4/mmm", "property": "orbital make-up of the electronic states", "method": {"name": "r²SCAN, with Löwdin's projections of the states", "program": "our DFT code", "known_error": "In our tests on 61 crystals, our DFT code and VASP agreed within 0.05 eV on a centre and 1 point on a share nine times in ten, but another choice of orbitals often changes a share by 10 to 60% of itself, and typically moves a centre by 0.1 eV, or by 0.3 for an early metal's d and 0.7 for a metal's p."}, "notes": ["Our DFT code projects the states on free atoms' orbitals, made orthogonal by Löwdin's method, and our own script averages over energy, so counts and shares are approximate.", "A shell's centre is the mean energy of the middle 80% of its filled states, over all its element's atoms, and its marks are the means around their 10% and 90% points. Its count includes its share of the bonds, so a formally empty shell has one too.", "What a shell has below the lowest energy that is counted, as in the 2s bands of N, O and F, is left out, so its count can be short.", "Energies are from the valence-band top, and states are counted down to −12 eV, or −17 for K 3p. A shell may have gaps between its marks, so its centre is a mean and needn't be a level. Weight in a distant band can pull a mark far out, and the centre too.", "The shares of the highest filled and the lowest empty state are means over any states that are degenerate with them. Those within 0.3 eV can differ, since a flatter band nearby can outweigh that state.", "The rest of the states lies in shells that aren't named, such as most elements' outer s, or in no orbital, as between the atoms. Most metals' empty p shells aren't projected on, so their neighbours' counts and shares take in part of that weight.", "The remaining notes are on the crystal's structure and ground state.", "r²SCAN can choose the wrong magnetic order, or give one to a crystal that really has none."], "caution": "The crystal's structure or ground state is in some doubt; see the notes after the results.", "structure": {"cell": {"a": 4.621, "c": 9.083}, "sites": [["K", "2a", 0, 0, 0], ["Na", "4d", 0, 0.5, 0.25], ["Ni", "2b", 0, 0, 0.5], ["O", "4e", 0, 0, 0.3069]], "relaxed_in": "r²SCAN", "starting_structure": "a calculated one from the Materials Cloud three-dimensional crystals database, as copied in the data set Massive Atomic Diversity"}, "values": {"filled_shells": {"K 3p": {"electrons_per_atom": 6.0, "centre_eV": -15.35, "lower_mark_eV": -15.4, "upper_mark_eV": -15.2}, "Ni 3d": {"electrons_per_atom": 8.5, "centre_eV": -2.04, "lower_mark_eV": -4.9, "upper_mark_eV": -0.5}, "O 2p": {"electrons_per_atom": 5.2, "centre_eV": -3.68, "lower_mark_eV": -5.3, "upper_mark_eV": -1.8}}, "shares_within_0.3_eV_of_the_valence_band_top_percent": {"Ni 3d": 67, "O 2p": 30, "the rest": 2}, "shares_within_0.3_eV_of_the_conduction_band_bottom_percent": {"Ni 3d": 76, "O 2p": 22, "the rest": 2}, "shares_of_the_highest_filled_state_percent": {"Ni 3d": 63, "O 2p": 36, "the rest": 1}, "shares_of_the_lowest_empty_state_percent": {"Ni 3d": 78, "O 2p": 19, "the rest": 2}}, "ground_state": {"method": "r²SCAN", "program": "our DFT code", "energy_above_hull_meV_per_atom": 18, "magnetic_order": "antiferromagnetic", "kind_of_order_is_decided_in_this_method": false}, "notes_on_the_results": {"notes": ["The highest energy at which K 3p holds most of the states is −15.18 eV, and the next band begins 9.60 eV above that.", "The remaining notes are on the crystal's structure and ground state.", "The magnetic order is undecided, since the lowest states are too close to rank with confidence.", "The gap depends on the order: in r²SCAN and on the same k-points, another state, with a net moment of 1.0 μB per formula unit, has a gap that is 0.10 eV narrower.", "In its magnetic order, a distortion shifts atoms by up to 0.03 Å, which is averaged out in the structure that is given.", "Without a U, the gap in r²SCAN of a compound with moments on an open d shell can be several times too narrow."]}, "run_times": {"this_property": ["Our DFT code, r²SCAN single point with density of states (12 atoms, 7×7×7 k-mesh, 14×14×14 k-mesh for the density of states, spin-polarised): 2.1 min on 16 vCPUs (AMD EPYC)."]}}